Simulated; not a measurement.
{"formula": "Li2C6H4O8S2·2H2O", "space_group": "P-1", "property": "relaxed structure and formation energy", "method": {"name": "r²SCAN+rVV10", "program": "dft", "known_error": "On molecular and organic crystals with hydrogen in our tests, none with a Hubbard U, it put 14 formation energies 0.1 eV per atom below their measured enthalpies, and made volumes 5% too small, on average. Its competing phases and elements may have used any of our builds. Put on one zero, their energies agreed within 0.13 meV per atom in nine of ten, but about one magnetic run in fifty ended in another state."}, "notes": ["The hull is built from a list of measured and predicted phases of these elements, in the same method. Most of those were relaxed by a learned potential and then loosely by DFT, which in a few left the potential's cell as it was.", "The formation energy leaves out zero-point energy, which matters with so much hydrogen.", "An organic compound can lie far above the hull and still keep, since its bonds change only over high barriers.", "A label such as H1 counts that element's sites, in the structure's order.", "The formation energy is relative to bcc Li, H₂ molecules, graphite, O₂ molecules and orthorhombic S₈.", "Another structure of this formula may hold other molecules, as an isomer does, and then isn't a form of the same compound.", "The gap in r²SCAN+rVV10 is typically 20 to 30% too narrow, by our tests."], "structure": {"cell": {"a": 4.686, "b": 7.057, "c": 8.341, "alpha": 92.62, "beta": 95.51, "gamma": 101.29}, "sites": [["Li", "2i", 0.1804, 0.3529, 0.4726], ["H", "2i", 0.0032, 0.0753, 0.2818], ["H", "2i", 0.2344, 0.9757, 0.6078], ["H", "2i", 0.3348, 0.8078, 0.9541], ["H", "2i", 0.3718, 0.7324, 0.6853], ["C", "2i", 0.4065, 0.6729, 0.9729], ["C", "2i", 0.4048, 0.5984, 0.1241], ["C", "2i", 0.5022, 0.5744, 0.8471], ["O", "2i", 0.11, 0.8623, 0.6471], ["O", "2i", 0.0796, 0.5903, 0.3586], ["O", "2i", 0.1892, 0.8893, 0.2162], ["O", "2i", 0.4387, 0.2068, 0.5987], ["O", "2i", 0.5074, 0.641, 0.6972], ["S", "2i", 0.298, 0.7291, 0.2853]], "relaxed_in": "r²SCAN+rVV10", "before_relaxation": {"source": "a measured one from the Crystallography Open Database", "space_group": "P-1", "cell": {"a": 4.819, "b": 7.153, "c": 8.395, "alpha": 92.21, "beta": 93.66, "gamma": 101.87}, "sites": [["Li", "2i", 0.1807, 0.3528, 0.4772], ["H", "2i", 0.017, 0.101, 0.285], ["H", "2i", 0.213, 0.952, 0.623], ["H", "2i", 0.3456, 0.7823, 0.9574], ["H", "2i", 0.379, 0.71, 0.695], ["C", "2i", 0.4077, 0.6693, 0.974], ["C", "2i", 0.4159, 0.5996, 0.1251], ["C", "2i", 0.4926, 0.5698, 0.8472], ["O", "2i", 0.0926, 0.8579, 0.6532], ["O", "2i", 0.1033, 0.5958, 0.3643], ["O", "2i", 0.2173, 0.8884, 0.2211], ["O", "2i", 0.4262, 0.2096, 0.6037], ["O", "2i", 0.4909, 0.6329, 0.6954], ["S", "2i", 0.3179, 0.7302, 0.2879]]}}, "values": {"formation_energy_eV_per_atom": -1.0, "energy_above_hull_meV_per_atom": 126, "cohesive_energy_eV_per_atom": 4.67, "band_gap_eV": 3.37, "gap_is_direct": true, "least_direct_gap_eV": 3.37, "density_g_per_cm3": 1.97, "volume_Å3_per_atom": 9.59, "magnetic_order": "none", "dimensions_of_bonding": 2, "is_polar": false, "nearest_neighbours_Å": {"H–O": 0.98, "H–C": 1.08, "C–O": 1.36, "C–C": 1.39, "O–S": 1.45, "Li–O": 1.99}, "neighbours": {"Li": "6 O (5 at 1.99 to 2.13 and 1 at 2.81 Å) [LiO₆ octahedron, uneven bonds, angles 72 to 101°]", "H1": "1 O at 0.98 Å, facing 1 O at 1.80 Å (O–H···O 156°)", "H2 and H4": "1 O at 0.98 to 0.99 Å, facing 1 O at 1.68 to 1.73 Å (O–H···O 162 to 172°)", "H3": "1 C at 1.08 Å", "C1": "1 H at 1.08 Å and 2 C at 1.39 Å (C–C–C 120°)", "C2": "2 C at 1.39 and 1.40 Å (121° apart) and 1 S at 1.76 Å", "C3": "1 O at 1.36 Å and 2 C at 1.39 and 1.40 Å", "O1": "2 H at 0.98 Å (101° apart) and 1 Li at 1.99 Å", "O2": "1 S at 1.47 Å and 2 Li at 2.02 and 2.07 Å", "O3": "1 S at 1.45 Å", "O4": "1 S at 1.47 Å and 1 Li at 1.99 Å", "O5": "1 H at 0.99 Å, 1 C at 1.36 Å and 2 Li at 2.13 and 2.81 Å", "S": "3 O (1 at 1.45 and 2 at 1.47 Å) and 1 C at 1.76 Å"}, "shortest_distances_of_other_pairs_Å": {"Li–Li": 2.97, "Li–S": 3.12}, "lowest_mixture_of_other_formulas": [{"formula": "Li2SO4·H2O", "space_group": "P2_1", "share_of_atoms": 0.357, "formation_energy_eV_per_atom": -1.777, "structure_is_from": "the Materials Project"}, {"formula": "H2O", "space_group": "R-3", "share_of_atoms": 0.321, "formation_energy_eV_per_atom": -1.067, "structure_is_from": "the Materials Project"}, {"formula": "C", "share_of_atoms": 0.179}, {"formula": "CO2", "space_group": "Pa-3", "share_of_atoms": 0.107, "formation_energy_eV_per_atom": -1.384, "structure_is_from": "the Materials Project"}, {"formula": "S", "share_of_atoms": 0.036}], "energy_above_that_mixture_meV_per_atom": 126}, "measured": ["Measured at 295 K: a = 4.819 Å, b = 7.153 Å, c = 8.395 Å, α = 92.21°, β = 93.66° and γ = 101.87° (Wan et al., CrystEngComm, 2012; COD 7208242). The relaxed volume is 4.8% smaller. In the measured cell, the relaxed fractional coordinates put every atom but H within 0.14 Å of its measured place, and every H within 0.23 Å. A measured place of H is often rough, above all where it was found with X-rays, which hardly see H and put it too near the atom that it is bonded to.", "Measured: volume 10.08 Å³/atom (295 K, diffraction)."], "notes_on_the_results": {"notes": ["DFT reaches this structure both by itself and after a learned potential has taken the relaxation's first steps. No distortion of lower symmetry was looked for, except any that an order of spins or orbitals brings, so the crystal may be unstable against one.", "Through its 6 O, Li shares edges with 2 Li, and corners with 3 S. Through its 3 O, S shares corners with 3 Li. That count leaves out C.", "The strongest bonds, judged by their lengths, form layers, and the shortest contact between those is H–O at 1.73 Å. Between atoms other than H it is O–O at 2.68 Å.", "Another structure of this formula, a measured one (COD 7208245) in space group P-1 too, lies 1 meV per atom below the crystal, which counts as a tie, and has nearly the same volume.", "No moments survive from a start with parallel spins.", "The band gap is direct, at the zone-boundary point k = (0, 0.5, −0.5). The valence bands are as high at the zone-boundary point k = (0, 0, 0.5), to within 0.01 eV. The conduction bands are as low at the zone-boundary point k = (0, 0.5, 0), to within 0.01 eV. Here k is in the reciprocal axes of the conventional cell."]}, "run_times": {"relaxation_and_ground_state": ["The learned potential PET-MAD, first guess at the structure, which DFT may not use (28 atoms): 14 s on 4 vCPUs (AMD EPYC).", "r²SCAN+rVV10 single point, 2 runs (28 atoms, 40 k-points, spin-polarised): 10 to 11 s each on 16 vCPUs (AMD EPYC).", "r²SCAN+rVV10 relaxation, 4 runs (28 atoms): from 12 s (24 k-points, 8 steps) to 23 s (40 k-points, 13 steps) on 16 vCPUs (AMD EPYC), summing to 64 s.", "r²SCAN+rVV10 single point with band energies, 2 runs (28 atoms, 40 k-points): 8 s (bands at 23 k-points) and 17 s (bands at 141 k-points) on 16 vCPUs (AMD EPYC).", "Together these used 30 vCPU-minutes."]}}